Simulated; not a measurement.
{"formula": "PdAu2Bi6", "space_group": "P2_1/c", "property": "plasma frequency and Fermi velocity", "method": {"name": "r²SCAN+rVV10", "program": "The DFT code and BoltzTraP2 26.3.1", "known_error": "In our tests on 28 metals, its plasma frequencies missed the measured ones by 13% in the median and were mostly too high, most of all in the magnets Fe and FeSn, at 1.7 and 2.6 times the measured."}, "notes": ["BoltzTraP2 interpolated the bands from 6670 irreducible k-points. The sums over the Fermi surface are at 300 K, without spin–orbit coupling. The plasma frequency is Drude's, unscreened. All electrons are taken to have one mean free path λ, which isn't calculated. Correlations that make electrons heavier are left out."], "structure": {"cell": {"a": 7.295, "b": 6.756, "c": 11.898, "beta": 125.43}, "sites": [["Pd", "2a", 0, 0, 0], ["Au", "4e", 0.2872, 0.1523, 0.7692], ["Bi", "4e", 0.1303, 0.542, 0.7716], ["Bi", "4e", 0.2713, 0.6639, 0.0913], ["Bi", "4e", 0.3945, 0.1787, 0.062]], "relaxed_in": "r²SCAN+rVV10", "starting_structure": "a calculated one from the Alexandria database"}, "values": {"plasma_frequency_eV": 3.81, "rms_fermi_velocity_1e5_m_per_s": 5.6, "resistivity_times_mean_free_path_1e-16_ohm_m2": 20.3, "lowest_plasma_frequency_eV": 3.55, "highest_plasma_frequency_eV": 4.15, "resistivity_times_mean_free_path_along_best_axis_1e-16_ohm_m2": 17.3, "resistivity_times_mean_free_path_along_worst_axis_1e-16_ohm_m2": 23.3}, "ground_state": {"method": "r²SCAN+rVV10", "program": "dft", "energy_above_hull_meV_per_atom": 67, "magnetic_order": "none"}, "notes_on_the_results": {"notes": ["The plasma frequency is 4.15 eV at 19° from the normal to the ab plane, 3.71 at 19° from a and 3.55 along b, with a root mean square of 3.81. On their own k-mesh, these sums have 0.47 states per eV and atom at the Fermi level.", "The resistivity times λ is 17.3 × 10⁻¹⁶ Ω m² at 15° from the normal to the ab plane, 21.4 at 15° from a and 23.3 along b, with a harmonic mean of 20.3."]}, "run_times": {"this_property": ["r²SCAN+rVV10 single point with band energies, 21 runs (18 atoms, 96 k-points): from 12 s (bands at 53 k-points) to 3.5 min (bands at 834 k-points) on 16 vCPUs, summing to 40 min.", "BoltzTraP2, band interpolation and Boltzmann transport, 5 runs (18 atoms): from 2 s (8 bands, 53 irreducible k-points) to 39 s (10 bands, 2,445 irreducible k-points) on 4 vCPUs (AMD EPYC), summing to 59 s.", "BoltzTraP2, band interpolation and Boltzmann transport (18 atoms, 10 bands, 6,670 irreducible k-points): 2.0 min on 32 vCPUs (AMD EPYC).", "Together these used 12 vCPU-hours."]}}